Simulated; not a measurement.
{"formula": "ErHBr2", "space_group": "R3m", "property": "relaxed structure and formation energy", "method": {"name": "r²SCAN+rVV10", "program": "our DFT code", "known_error": "On layered crystals in our tests, it missed measured formation enthalpies by 0.08 eV per atom and volumes by 1.9% on average. Its competing phases and elements may have used any of our builds. Put on one zero, their energies agreed within 0.13 meV per atom in nine of ten, but about one magnetic run in fifty ended in another state."}, "notes": ["A learned potential took the relaxation's first steps, and DFT finished it. No distortion of lower symmetry was looked for, except any that an order of spins or orbitals brings, so the crystal may be unstable against one.", "The hull is built from a list of measured and predicted phases of these elements, in the same method. Most of those were relaxed by a learned potential and then loosely by DFT, which in a few left the potential's cell as it was.", "The formation energy leaves out zero-point energy, which matters with so much hydrogen.", "A label such as Br1 counts that element's sites, in the structure's order.", "Er is calculated as trivalent, with its 4f electrons held in the core, so their moment and levels are left out. Its PAW file is pslibrary's, regenerated with an added f projector that was set by agreement with VASP.", "Holding 4f in the core leaves false steps in formation energy from one lanthanide to the next. The energy above the hull mostly cancels these steps. A frozen 4f shell overstates the lanthanides' contraction. In our r²SCAN tests against measured cells, insulators' volumes were typically 2% too large with Pr or Nd and 1 to 2% too small with Dy to Tm, against 0.5% too large with Y, La or Lu.", "The gap in r²SCAN+rVV10 is usually too narrow, but the 4f levels that are left out, above all Pr's and Tb's, can really lie inside a wide gap, and make the real one narrower still."], "values": {"formation_energy_eV_per_atom": -1.753, "energy_above_hull_meV_per_atom": 0, "band_gap_eV": 4.11, "gap_is_direct": false, "least_direct_gap_eV": 4.18, "density_g_per_cm3": 6.37, "volume_Å3_per_atom": 21.38, "magnetic_order_without_4f_moments": "none", "dimensions_of_bonding": 2, "is_polar": true, "nearest_neighbours_Å": {"Er–H": 2.17, "Er–Br": 2.88}, "neighbours": {"Er": "3 H at 2.17 Å and 6 Br at 2.88 Å", "H": "3 Er at 2.17 Å", "Br1": "3 Er at 2.88 Å", "Br2": "3 Er at 2.88 Å"}, "shortest_distances_of_other_pairs_Å": {"Er–Er": 3.76}, "lowest_mixture_of_other_formulas": [{"formula": "ErBr3", "space_group": "C2/m", "share_of_atoms": 0.5, "formation_energy_eV_per_atom": -2.126, "structure_is_by_analogy": true}, {"formula": "ErH2Br", "space_group": "R-3m", "share_of_atoms": 0.5, "formation_energy_eV_per_atom": -1.27, "structure_is_by_analogy": true}], "energy_above_that_mixture_meV_per_atom": -55}, "structure": {"cell": {"a": 3.759, "c": 20.968}, "sites": [["Er", "3a", 0, 0, 0], ["H", "3a", 0, 0, 0.3333], ["Br", "3a", 0, 0, 0.5763], ["Br", "3a", 0, 0, 0.757]], "relaxed_in": "r²SCAN+rVV10", "before_relaxation": {"source": "a calculated one from the Alexandria database", "space_group": "R3m", "cell": {"a": 3.799, "c": 22.61}, "sites": [["Er", "3a", 0, 0, 0], ["H", "3a", 0, 0, 0.3333], ["Br", "3a", 0, 0, 0.5824], ["Br", "3a", 0, 0, 0.751]]}}, "notes_on_the_results": {"notes": ["Through its 3 H and 6 Br, Er shares faces with 6 Er.", "The strongest bonds, judged by their lengths, form layers, and the shortest contact between those is Br–Br at 3.87 Å.", "The formation energy is relative to hcp Er (taken without spin, though weak 5d moments would lower that metal by about 20 meV per atom in r²SCAN with 4f frozen), H₂ molecules and solid Br₂.", "Another structure of this formula, one built by analogy with a form of LaHBr₂, in space group P6_3/mmc, is level with the crystal, and has nearly the same volume.", "No moments survive from a start with parallel spins.", "The band gap is indirect, from the zone-boundary point k = (0, 0, 1.5) to a point near k = (0.18, 0.02, 0). The least direct gap lies at the zone-boundary point k = (0, 0, 1.5). Here k is in the reciprocal axes of the conventional cell."]}, "run_times": {"relaxation_and_ground_state": ["The learned potential PET-OMat, first guess at the structure, which DFT may not use (4 atoms): 12 s on 4 vCPUs (Intel Xeon).", "Our DFT code, r²SCAN+rVV10 single point (4 atoms, 100 k-points, spin-polarised): 6 s on 4 vCPUs (Intel Xeon).", "Our DFT code, r²SCAN+rVV10 relaxation, 3 runs (4 atoms): from 7 s (108 k-points, 3 steps) to 10 s (100 k-points, 7 steps) on 4 vCPUs (Intel Xeon), summing to 24 s.", "Our DFT code, r²SCAN+rVV10 single point with band energies, 2 runs (4 atoms, 108 k-points): 6 s (bands at 15 k-points) and 9 s (bands at 96 k-points) on 4 vCPUs (Intel Xeon).", "Together these used 3.8 vCPU-minutes."]}}